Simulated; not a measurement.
{"series": "Wet etching by H₂O₂, as an oxidant, with 3 further water molecules: Si–GeH₃, with H or OH on the centre", "what_changes": "the number of OH groups on the centre", "about": "These values are gathered from the members' own records, and the series may have further members that aren't given here. A pair of members is compared in the methods that have both. The methods disagree on it if two put it in opposite orders, each by more than any stated margin, and it's otherwise too close to tell if one is within that margin. Signs are counted likewise. A percentage is null where the mean size is within the margin. Agreement between methods doesn't show that they're right.", "quantities": [{"quantity": "the free energy of the whole reaction with the neutral reagent, between separate molecules with no explicit water at 25 °C, in kJ/mol", "methods_and_checks": ["Each cluster is a free molecule, whose name gives the bond that breaks after a dash, or as atoms 1 and 2 of its SMILES, and one step's rate isn't a film's etch rate. The functionals' values are def2-TZVPD single points by PySCF 2.15.1, in SMD water unless another continuum is named, on B3LYP-D4's structures, which a learned potential proposed, and with B3LYP-D4's vibrations. Any CCSD(T) is Psi4 1.11's DLPNO, with MP2's correction to the basis limit and ωB97M-V's solvation. The separate reactants are the cluster alone, and the etchant with its waters, each at 1 mol/L but for water, which is pure.", "Against eight measured equilibria, ωB97M-V's net reactions are 28 kJ/mol (109%) too favourable for the four in which HF replaces a borate's OH, and 6 (47%) off on average for the rest."], "members": [{"member": "SiH₃–GeH₃", "ωB97M-V": -427.3, "PBE0-D3(BJ)": -405.8, "r²SCAN-D4": -416.5, "LC-ωPBE-D3(BJ)": -420.4, "CCSD(T)": -434.1, "ωB97M-V in C-PCM": -424.4}, {"member": "SiH₂(OH)–GeH₃", "ωB97M-V": -461.5, "PBE0-D3(BJ)": -439.8, "r²SCAN-D4": -451.2, "LC-ωPBE-D3(BJ)": -454.2, "CCSD(T)": -468.3, "ωB97M-V in C-PCM": -458.6}, {"member": "SiH(OH)₂–GeH₃", "ωB97M-V": -474.8, "PBE0-D3(BJ)": -453.6, "r²SCAN-D4": -466.1, "LC-ωPBE-D3(BJ)": -467.4, "CCSD(T)": -481.9, "ωB97M-V in C-PCM": -472.3}, {"member": "Si(OH)₃–GeH₃", "ωB97M-V": -469.8, "PBE0-D3(BJ)": -448.8, "r²SCAN-D4": -460.3, "LC-ωPBE-D3(BJ)": -463.4, "CCSD(T)": -477.1, "ωB97M-V in C-PCM": -467.1}], "agreement": {"margin": 4.0, "all methods": {"on_each_member's_sign": {"agree": 4, "disagree": 0}, "on_each_pair's_order": {"agree": 5, "disagree": 0, "too_close_to_tell": 1}}, "PBE0-D3(BJ) against ωB97M-V": {"on_each_member's_sign": {"agree": 4, "disagree": 0}, "on_each_pair's_order": {"agree": 6, "disagree": 0}, "mean_difference": 21.3, "mean_absolute_difference_as_percent_of_the_mean_size": 4.7, "mean_absolute_difference_in_changes_between_members_as_percent_of_their_mean_size": 1.6}, "r²SCAN-D4 against ωB97M-V": {"on_each_member's_sign": {"agree": 4, "disagree": 0}, "on_each_pair's_order": {"agree": 6, "disagree": 0}, "mean_difference": 9.83, "mean_absolute_difference_as_percent_of_the_mean_size": 2.1, "mean_absolute_difference_in_changes_between_members_as_percent_of_their_mean_size": 4.7}, "LC-ωPBE-D3(BJ) against ωB97M-V": {"on_each_member's_sign": {"agree": 4, "disagree": 0}, "on_each_pair's_order": {"agree": 5, "disagree": 0, "too_close_to_tell": 1}, "mean_difference": 7.0, "mean_absolute_difference_as_percent_of_the_mean_size": 1.5, "mean_absolute_difference_in_changes_between_members_as_percent_of_their_mean_size": 2.3}, "CCSD(T) against ωB97M-V": {"on_each_member's_sign": {"agree": 4, "disagree": 0}, "on_each_pair's_order": {"agree": 6, "disagree": 0}, "mean_difference": -7.0, "mean_absolute_difference_as_percent_of_the_mean_size": 1.5, "mean_absolute_difference_in_changes_between_members_as_percent_of_their_mean_size": 1.2}, "ωB97M-V in C-PCM against ωB97M-V": {"on_each_member's_sign": {"agree": 4, "disagree": 0}, "on_each_pair's_order": {"agree": 6, "disagree": 0}, "mean_difference": 2.75, "mean_absolute_difference_as_percent_of_the_mean_size": 0.6, "mean_absolute_difference_in_changes_between_members_as_percent_of_their_mean_size": 0.9}}}, {"quantity": "the free-energy barrier at 25 °C, in kJ/mol, as the largest rise from the separate reactants, their complex or an intermediate", "methods_and_checks": ["Each cluster is a free molecule, whose name gives the bond that breaks after a dash, or as atoms 1 and 2 of its SMILES, and one step's rate isn't a film's etch rate. The functionals' values are def2-TZVPD single points by PySCF 2.15.1, in SMD water unless another continuum is named, on B3LYP-D4's structures, which a learned potential proposed, and with B3LYP-D4's vibrations. Any CCSD(T) is Psi4 1.11's DLPNO, with MP2's correction to the basis limit and ωB97M-V's solvation. The separate reactants are the cluster alone, and the etchant with its waters, each at 1 mol/L but for water, which is pure. Every method's barrier is along the path whose top is the lowest found by ωB97M-V, though it may start from a minimum beside that path, and every method's highest free energy is on that same path, which needn't be the lowest by the other methods. These calculations missed their check against measurements. ωB97M-V's barriers are 13 kJ/mol (17%) off on average for molecules in water, and order 49 of 53 clearly different pairs rightly, but its differences are about as far off as the measured ones are large. Against films' etch rates it's 27 kJ/mol (30%) off for Si, Ge and their compounds, and 44 (54%) too low for metals' oxides. It orders only 24 of 35 clear pairs of films rightly, and wrongly makes nitride faster than silica in dilute HF, and Ge slower than Si in H₂O₂.", "In our oxidations by peroxides, ωB97M-V is on average 14 kJ/mol (about 12% of the barrier) above CCSD(T) at 100 highest saddles whose O–O is over 1.7 Å, by up to 49, but on average level with it at 292 shorter ones. So a barrier with a long O–O is probably too high, and its choice between two mechanisms with unlike O–O lengths is unreliable.", "The products' complex is the lowest oxidised form that was found, which may lie further steps beyond the last saddle."], "members": [{"member": "SiH₂(OH)–GeH₃", "note": "Oxidation in several steps.", "ωB97M-V": 89.5, "PBE0-D3(BJ)": 79.6, "r²SCAN-D4": 65.3, "LC-ωPBE-D3(BJ)": 108.4, "ωB97M-V in C-PCM": 88.3}, {"member": "SiH(OH)₂–GeH₃", "note": "Oxidation in several steps.", "ωB97M-V": 95.0, "PBE0-D3(BJ)": 75.8, "r²SCAN-D4": 61.9, "LC-ωPBE-D3(BJ)": 116.8, "ωB97M-V in C-PCM": 89.3}, {"member": "Si(OH)₃–GeH₃", "note": "Oxidation in several steps.", "ωB97M-V": 95.9, "PBE0-D3(BJ)": 78.5, "r²SCAN-D4": 56.0, "LC-ωPBE-D3(BJ)": 113.7, "ωB97M-V in C-PCM": 94.6}], "agreement": {"margin": 4.0, "all methods": {"on_each_member's_sign": {"agree": 3, "disagree": 0}, "on_each_pair's_order": {"agree": 0, "disagree": 2, "too_close_to_tell": 1}}, "PBE0-D3(BJ) against ωB97M-V": {"on_each_member's_sign": {"agree": 3, "disagree": 0}, "on_each_pair's_order": {"agree": 0, "disagree": 0, "too_close_to_tell": 3}, "mean_difference": -15.5, "mean_absolute_difference_as_percent_of_the_mean_size": 16.6, "mean_absolute_difference_in_changes_between_members_as_percent_of_their_mean_size": 145.3}, "r²SCAN-D4 against ωB97M-V": {"on_each_member's_sign": {"agree": 3, "disagree": 0}, "on_each_pair's_order": {"agree": 0, "disagree": 1, "too_close_to_tell": 2}, "mean_difference": -32.4, "mean_absolute_difference_as_percent_of_the_mean_size": 34.7, "mean_absolute_difference_in_changes_between_members_as_percent_of_their_mean_size": 245.3}, "LC-ωPBE-D3(BJ) against ωB97M-V": {"on_each_member's_sign": {"agree": 3, "disagree": 0}, "on_each_pair's_order": {"agree": 2, "disagree": 0, "too_close_to_tell": 1}, "mean_difference": 19.5, "mean_absolute_difference_as_percent_of_the_mean_size": 20.9, "mean_absolute_difference_in_changes_between_members_as_percent_of_their_mean_size": 62.5}, "ωB97M-V in C-PCM against ωB97M-V": {"on_each_member's_sign": {"agree": 3, "disagree": 0}, "on_each_pair's_order": {"agree": 1, "disagree": 0, "too_close_to_tell": 2}, "mean_difference": -2.73, "mean_absolute_difference_as_percent_of_the_mean_size": 2.9, "mean_absolute_difference_in_changes_between_members_as_percent_of_their_mean_size": 70.3}}}, {"quantity": "the path's highest free energy above the separate reactants at 25 °C, in kJ/mol", "methods_and_checks": ["Each cluster is a free molecule, whose name gives the bond that breaks after a dash, or as atoms 1 and 2 of its SMILES, and one step's rate isn't a film's etch rate. The functionals' values are def2-TZVPD single points by PySCF 2.15.1, in SMD water unless another continuum is named, on B3LYP-D4's structures, which a learned potential proposed, and with B3LYP-D4's vibrations. Any CCSD(T) is Psi4 1.11's DLPNO, with MP2's correction to the basis limit and ωB97M-V's solvation. The separate reactants are the cluster alone, and the etchant with its waters, each at 1 mol/L but for water, which is pure. Every method's barrier is along the path whose top is the lowest found by ωB97M-V, though it may start from a minimum beside that path, and every method's highest free energy is on that same path, which needn't be the lowest by the other methods. These calculations missed their check against measurements. ωB97M-V's barriers are 13 kJ/mol (17%) off on average for molecules in water, and order 49 of 53 clearly different pairs rightly, but its differences are about as far off as the measured ones are large. Against films' etch rates it's 27 kJ/mol (30%) off for Si, Ge and their compounds, and 44 (54%) too low for metals' oxides. It orders only 24 of 35 clear pairs of films rightly, and wrongly makes nitride faster than silica in dilute HF, and Ge slower than Si in H₂O₂.", "In our oxidations by peroxides, ωB97M-V is on average 14 kJ/mol (about 12% of the barrier) above CCSD(T) at 100 highest saddles whose O–O is over 1.7 Å, by up to 49, but on average level with it at 292 shorter ones. So a barrier with a long O–O is probably too high, and its choice between two mechanisms with unlike O–O lengths is unreliable.", "The products' complex is the lowest oxidised form that was found, which may lie further steps beyond the last saddle."], "members": [{"member": "SiH₂(OH)–GeH₃", "ωB97M-V": 89.5, "PBE0-D3(BJ)": 79.6, "r²SCAN-D4": 65.3, "LC-ωPBE-D3(BJ)": 108.4, "ωB97M-V in C-PCM": 88.3}, {"member": "SiH(OH)₂–GeH₃", "ωB97M-V": 95.0, "PBE0-D3(BJ)": 75.8, "r²SCAN-D4": 61.9, "LC-ωPBE-D3(BJ)": 116.8, "ωB97M-V in C-PCM": 89.3}, {"member": "Si(OH)₃–GeH₃", "ωB97M-V": 95.9, "PBE0-D3(BJ)": 78.5, "r²SCAN-D4": 56.0, "LC-ωPBE-D3(BJ)": 113.7, "ωB97M-V in C-PCM": 94.6}], "agreement": {"margin": 4.0, "all methods": {"on_each_member's_sign": {"agree": 3, "disagree": 0}, "on_each_pair's_order": {"agree": 0, "disagree": 2, "too_close_to_tell": 1}}, "PBE0-D3(BJ) against ωB97M-V": {"on_each_member's_sign": {"agree": 3, "disagree": 0}, "on_each_pair's_order": {"agree": 0, "disagree": 0, "too_close_to_tell": 3}, "mean_difference": -15.5, "mean_absolute_difference_as_percent_of_the_mean_size": 16.6, "mean_absolute_difference_in_changes_between_members_as_percent_of_their_mean_size": 145.3}, "r²SCAN-D4 against ωB97M-V": {"on_each_member's_sign": {"agree": 3, "disagree": 0}, "on_each_pair's_order": {"agree": 0, "disagree": 1, "too_close_to_tell": 2}, "mean_difference": -32.4, "mean_absolute_difference_as_percent_of_the_mean_size": 34.7, "mean_absolute_difference_in_changes_between_members_as_percent_of_their_mean_size": 245.3}, "LC-ωPBE-D3(BJ) against ωB97M-V": {"on_each_member's_sign": {"agree": 3, "disagree": 0}, "on_each_pair's_order": {"agree": 2, "disagree": 0, "too_close_to_tell": 1}, "mean_difference": 19.5, "mean_absolute_difference_as_percent_of_the_mean_size": 20.9, "mean_absolute_difference_in_changes_between_members_as_percent_of_their_mean_size": 62.5}, "ωB97M-V in C-PCM against ωB97M-V": {"on_each_member's_sign": {"agree": 3, "disagree": 0}, "on_each_pair's_order": {"agree": 1, "disagree": 0, "too_close_to_tell": 2}, "mean_difference": -2.73, "mean_absolute_difference_as_percent_of_the_mean_size": 2.9, "mean_absolute_difference_in_changes_between_members_as_percent_of_their_mean_size": 70.3}}}]}